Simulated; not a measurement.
{"formula": "NdGaO3", "space_group": "Pnma", "property": "sound speeds, the Debye temperature, and rough estimates of the thermal conductivity", "method": {"name": "Christoffel's equation for sound, starting from the crystal as relaxed in r²SCAN+rVV10", "program": "dft", "run_in": "r²SCAN+rVV10", "by_quantity": ["Debye temperature, longitudinal speed of sound, transverse speed of sound: r²SCAN+rVV10, from the elastic constants"], "in_general": "The elastic constants, from strained cells in the ground state's own method, give the speeds and the Debye temperature. Cahill's model gives the conductivity of a glass, and Slack's formula a rough one for the crystal, with no scattering calculated and the anharmonicity guessed from Poisson's ratio. In our test on 51 measured crystals, with r²SCAN's elastic constants, Slack's was typically off by a factor of 2.6, either way. The ground state's own program gives the stresses. Our own scripts fit the elastic constants to them, and apply the published formulas.", "caveats": ["Our PAW files hold the 4f electrons of Nd in the core, as those of a trivalent ion, so its 4f moments and levels are left out unless a method treats that shell by name."]}, "structure": {"cell": {"a": 5.491, "b": 7.699, "c": 5.423}, "sites": [["Nd", "4c", 0.0428, 0.25, 0.4898], ["Ga", "4a", 0, 0, 0], ["O", "4c", 0.4835, 0.25, 0.5793], ["O", "8d", 0.2126, 0.5425, 0.7133]], "relaxed_in": "r²SCAN+rVV10", "starting_structure": "a measured one from the Crystallography Open Database"}, "values": {"longitudinal_sound_speed_of_a_polycrystal_in_km/s": 6.44, "shear_sound_speed_of_a_polycrystal_in_km/s": 3.48, "Debye_mean_of_the_sound_speeds_in_km/s": 3.87, "highest_sound_speed_in_any_direction_in_km/s": 6.77, "lowest_sound_speed_in_any_direction_in_km/s": 3.18, "acoustic_impedance_of_a_polycrystal_in_MRayl": 48.9, "Debye_temperature_from_the_elastic_constants_in_K": 511, "least_lattice_thermal_conductivity_at_300_K_by_Cahill's_model_in_W/(m_K)": 1.21, "lattice_thermal_conductivity_at_300_K_by_Slack's_formula_in_W/(m_K)": 7.4}, "notes_on_the_results": {"notes": ["Sound, from the elastic constants by the DFT code's r²SCAN+rVV10: in a polycrystal 6.44 km/s lengthwise and 3.48 in shear, from a bulk modulus of 192 GPa, a shear modulus of 91.9 GPa and a density of 7.59 g/cm³. Its acoustic impedance is 48.9 MRayl.", "The three waves' speeds in km/s are 5.84, 3.96 and 3.28 along a; 6.36, 3.96 and 3.78 along b; 6.64, 3.78 and 3.28 along c. Over all directions they range from 3.18 to 6.77.", "Debye temperature: 511 K, from a mean speed of 3.87 km/s, which is over the single crystal's directions and weights the slowest waves most.", "Cahill's model gives 1.21 W/(m K) at 300 K for the conductivity that its lattice would have as a glass, which is roughly the least that it could have.", "Slack's formula gives 7.4 W/(m K) at 300 K, for 20 atoms in the primitive cell and a Grüneisen parameter of 1.73, which is only guessed from Poisson's ratio, 0.29. No scattering of phonons was calculated."]}, "run_times": {"this_calculation": ["r²SCAN+rVV10 relaxation in a fixed cell for the elastic constants, 7 runs (20 atoms, 90 k-points): from 13 s (4 steps) to 66 s (5 steps) on 16 vCPUs, summing to 2.8 min."]}}